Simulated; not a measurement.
{"formula": "Al2Se3", "space_group": "Cc", "property": "effective masses", "method": {"name": "r²SCAN without spin–orbit coupling or phonons, as the bare bands' conductivity masses, averaged over each edge's carriers at 300 K", "program": "The DFT code and BoltzTraP2 26.3.1", "known_error": "In our tests against HSE06 with spin–orbit coupling, r²SCAN's mean masses were 8% off for the electrons of 12 semiconductors and 13% off for the holes of nine, which were mostly too light."}, "notes": ["A carrier's mass is the harmonic mean over directions.", "The distance to the next band is the least at one k-point, among the states within 0.1 eV of the edge.", "Coordinates of k are in the reciprocal axes of the conventional cell.", "The remaining notes are on the crystal's structure and ground state.", "The gap in r²SCAN is typically 20 to 30% too narrow, by our tests."], "values": {"electron_mass_mₑ": 0.26, "electron_masses_by_direction_mₑ": {"normal to the ab plane": 0.21, "along b": 0.29, "along a": 0.29}, "electron_density_of_states_mass_mₑ": 0.25, "effective_density_of_conduction_states_at_300_K_per_cm3": 3.2e+18, "conduction_bottom_at": "Γ", "distance_to_the_next_conduction_band_eV": 0.43, "hole_mass_mₑ": 1.4, "hole_masses_by_direction_mₑ": {"at 11° from c": 0.6, "at 11° from the normal to the bc plane": 3.7, "along b": 5.1}, "hole_density_of_states_mass_mₑ": 3.1, "effective_density_of_valence_states_at_300_K_per_cm3": 1.3e+20, "valence_top_at": "near k = (0, 0.28, 0)", "distance_to_the_next_valence_band_eV": 0.59}, "structure": {"cell": {"a": 11.823, "b": 6.778, "c": 7.392, "beta": 121.09}, "sites": [["Al", "4a", 0, 0.0658, 0], ["Al", "4a", 0.1589, 0.4036, 0.4878], ["Se", "4a", 0.0291, 0.4141, 0.1034], ["Se", "4a", 0.2021, 0.0885, 0.6276], ["Se", "4a", 0.3628, 0.4111, 0.1151]], "relaxed_in": "r²SCAN", "starting_structure": "a measured one from the Crystallography Open Database"}, "ground_state": {"method": "r²SCAN", "program": "dft", "energy_above_hull_meV_per_atom": 0, "magnetic_order": "none"}, "run_times": {"this_property": ["r²SCAN single point with band energies, 2 runs (10 atoms, 36 k-points): 10 s (bands at 1 k-point) and 28 s (bands at 68 k-points) on 4 vCPUs (Intel Xeon).", "r²SCAN single point with band energies, 4 runs (10 atoms, 36 k-points): from 17 s (bands at 259 k-points) to 33 s (bands at 320 k-points) on 16 vCPUs, summing to 91 s.", "BoltzTraP2, band interpolation and Boltzmann transport (10 atoms, 3 bands, 576 irreducible k-points): 5 s on 4 vCPUs (Intel Xeon).", "Together these used 27 vCPU-minutes."]}}